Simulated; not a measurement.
{"material": "amorphous SiO₂/largely crystalline HfO₂ with an oxide layer of 50% C and 50% Sr", "family": "dipole layers between amorphous silica and largely crystalline hafnia", "design": {"dopant": "C", "codopant": "Sr", "share": 50}, "added_cations_1e14_per_cm2": {"C": 3.63, "Sr": 3.63}, "method": "Learned potentials made this structure. NEP89 quenched the two films, and PET-MAD relaxed them, and then, with every mass set to 25 u, melted the middle of the stack at 5000 K, held it at 3200 K for 4.5 ps, cooled it to 1400 K in 9 ps and then to 100 K, and relaxed it. r²SCAN at 500 eV (PAW, Γ point, dipole correction) then relaxed it for up to 12 steps, towards 0.12 eV/Å. Atoms tagged 0 stayed where the potentials put them, and those tagged 2 moved as one body. The undoped stacks' and crystalline oxides' values were calculated beforehand in the DFT code, with the same PAW files. A threshold shift is the vacuum step of a blank, which is the same stack with a layer of HfO₂, less this stack's. In trials with C alone, no chain of bonds joined the silica to the hafnia in 12 of 16 cells. The shift of such a cell is that of two separate faces with the oxide between them, and not of a bonded gate stack. About half of the carbon was free CO₂.", "check_against_measurements": "This method missed its check: for six elements, differences between mean shifts were 0.32 V off, where 0.25 was allowed and predicting no change gives 0.44. That supports a large change's direction, and not its size. The other quantities are unchecked. No measured shift was compared for C. Measured with Sr alone, in other stacks: the most negative of five caps of unknown dose (Kirsch et al., Applied Physics Letters, 2008), whose shifts were 0.25 to 0.6 V in size (Sivasubramani et al., VLSI Symposium 2007).", "limits": "There is no silicon channel, gate metal or fixed charge, and the layer was put at the interface by hand. The potentials have no explicit long-range electrostatics. PET-MAD's energies favour large dipoles more than r²SCAN's do, so it probably exaggerates differences between layers. The slab's free faces can set its gap. The melt's height is fixed by an assumed volume for each oxide, which the added thickness mostly repeats.", "note": "This is one small glass. Its step scatters from glass to glass by 0.6 to 1.2 V, depending on the layer, so only the mean of many is a prediction. A state's shares are as the DFT code divides it among the atoms, and another division would give other shares.", "zero_of_the_shifts": "The blank only adds HfO₂ to HfO₂, which should shift nothing, yet its vacuum step lies 0.26 ± 0.05 V from that of the stack with no layer, for an unknown cause. So the zero of these shifts is unsure by about that much, and those from the blank were mostly more negative than the measured ones.", "threshold_shift_of_all_cells_V": {"mean": -0.908, "standard_error": 0.102, "cells": 125, "mean_from_the_stack_with_no_layer": -0.639}, "r2SCAN": {"vacuum_step_hafnia_less_silica_eV": -1.282, "slab_gap_eV": 4.4, "highest_filled_state_shares": {"Si": 0.0, "O": 0.95, "Hf": 0.02, "C": 0.01, "Sr": 0.01}, "lowest_empty_state_shares": {"Si": 0.0, "O": 0.39, "Hf": 0.61, "C": 0.0, "Sr": 0.0}, "threshold_shift_V": -0.198, "largest_force_left_eV_per_angstrom": 0.084, "dopants": {"C": {"effective_coordination_number": 2.83, "oxygen_bond_angstrom": 1.275, "share_of_its_oxygens_on_Si": 0.18, "share_of_its_oxygens_on_Hf": 0.36}, "Sr": {"effective_coordination_number": 6.2, "oxygen_bond_angstrom": 2.585, "share_of_its_oxygens_on_Si": 0.22, "share_of_its_oxygens_on_Hf": 0.7}}, "Si_O_Si_bridges": 45, "oxygens_on_one_Si": 6, "O_O_bonds": 0}, "structure_from_the_learned_potentials": {"cell_angstrom": [10.5, 10.5, 30.0], "elements": "Si O Si O O O O O O Si O O Si O O O Si O O O Si O O O Si O O O O O Si O Si Si Si Si Si Si O O O O O Si Si O O O Si O O Si O Si Si O O Si O Si O O O O Si O O O O O Si O O Hf O O O O O O O O Hf Hf O Hf O O Hf O O O O O O O O O Hf Hf Hf Hf Hf Hf Hf O Hf O O O O O Hf Hf Hf Hf O O O Hf O O O Hf O O O Hf O O O O O Hf Hf O O O O Hf O Hf O O O O O C O O O O Sr O O C Sr O C O Sr Sr O C", "tags": "00101001100001000111111100000101000011100011011011010110011001000110111021122122111211212121211222121211122111121121221122221122221212211212122111111111111111111111", "positions_angstrom": [[4.132, 8.754, 6.13], [2.688, 8.373, 5.428], [0.087, 9.608, 12.725], [7.721, 10.191, 6.491], [9.287, 6.893, 14.859], [3.812, 10.216, 6.737], [1.936, 1.716, 6.248], [4.164, 3.128, 10.347], [3.979, 9.156, 12.421], [5.612, 3.394, 6.841], [0.353, 2.418, 8.338], [10.269, 0.332, 6.844], [8.254, 7.881, 8.665], [9.453, 2.644, 10.549], [8.756, 3.938, 8.1], [3.432, 5.638, 8.548], [9.342, 2.672, 8.931], [3.12, 0.79, 11.07], [6.191, 6.451, 15.66], [9.032, 4.504, 14.183], [3.992, 7.732, 11.625], [6.22, 5.212, 10.394], [9.05, 2.107, 13.156], [1.37, 6.424, 10.229], [0.407, 1.832, 6.799], [3.043, 1.366, 8.517], [9.001, 9.326, 8.648], [4.945, 4.82, 6.418], [0.233, 7.231, 5.749], [0.827, 8.474, 11.852], [9.237, 6.753, 6.188], [3.547, 7.83, 10.052], [8.638, 3.799, 6.473], [2.546, 6.866, 9.173], [3.883, 5.871, 6.993], [1.753, 7.31, 6.275], [1.24, 6.901, 11.796], [9.354, 2.957, 14.476], [6.659, 2.805, 10.924], [9.83, 2.774, 5.972], [2.514, 5.866, 6.098], [5.71, 3.415, 8.446], [8.133, 9.686, 14.935], [3.92, 0.29, 12.395], [7.04, 8.724, 6.272], [3.277, 9.891, 16.078], [0.796, 9.872, 14.152], [8.46, 1.379, 8.453], [5.672, 3.74, 10.031], [10.444, 0.439, 11.796], [4.424, 7.41, 7.018], [9.2, 6.024, 13.513], [5.634, 8.903, 5.467], [6.893, 6.48, 11.211], [9.205, 1.474, 11.664], [9.16, 6.843, 7.811], [8.917, 5.226, 5.76], [3.895, 1.561, 9.879], [7.788, 7.335, 10.125], [3.354, 1.25, 6.949], [6.888, 8.104, 7.793], [0.112, 6.068, 12.623], [7.098, 3.296, 6.176], [4.581, 2.198, 6.437], [8.854, 0.055, 7.603], [3.222, 0.867, 13.694], [5.401, 0.836, 9.817], [1.863, 7.658, 7.895], [7.919, 6.144, 12.45], [5.506, 7.171, 11.752], [6.373, 1.214, 11.094], [8.114, 7.74, 5.525], [9.116, 1.506, 24.518], [4.712, 0.087, 20.522], [0.974, 3.562, 19.814], [6.307, 1.504, 24.568], [9.117, 5.008, 24.516], [7.823, 8.373, 20.896], [1.377, 3.255, 22.756], [3.872, 8.504, 24.519], [10.298, 1.043, 19.624], [4.874, 2.098, 20.286], [2.012, 0.584, 15.227], [10.411, 10.253, 24.145], [3.411, 10.172, 19.084], [3.076, 3.082, 20.415], [3.867, 1.511, 24.514], [6.508, 10.212, 19.694], [7.745, 1.506, 23.045], [0.549, 2.877, 14.742], [3.908, 6.754, 22.559], [8.726, 3.166, 18.62], [9.123, 8.507, 24.519], [2.315, 2.593, 15.995], [0.038, 6.015, 18.886], [3.864, 5.008, 24.52], [6.306, 5.004, 24.569], [3.902, 3.262, 22.559], [6.378, 8.027, 19.3], [5.161, 6.755, 24.145], [3.761, 6.868, 20.485], [2.496, 5.006, 23.043], [9.578, 3.123, 20.421], [9.293, 6.884, 20.224], [1.751, 5.025, 18.444], [6.627, 3.255, 22.756], [10.414, 6.755, 24.14], [4.371, 5.158, 16.215], [4.956, 8.504, 20.703], [2.235, 5.553, 16.399], [0.417, 0.71, 16.53], [9.153, 3.254, 22.562], [9.472, 1.518, 17.566], [1.359, 9.964, 19.937], [7.744, 5.006, 23.045], [8.557, 10.287, 20.158], [9.156, 10.254, 22.561], [1.058, 5.006, 24.566], [10.164, 8.85, 20.244], [3.217, 8.698, 17.683], [1.057, 1.504, 24.572], [6.314, 8.507, 24.57], [6.631, 10.254, 22.753], [5.157, 3.256, 24.143], [2.396, 1.23, 20.924], [2.846, 6.805, 18.654], [6.632, 6.756, 22.758], [5.164, 10.254, 24.143], [1.38, 10.256, 22.757], [3.907, 10.252, 22.562], [2.368, 8.478, 20.947], [9.157, 6.757, 22.559], [5.513, 6.212, 19.75], [2.5, 8.506, 23.045], [2.493, 1.506, 23.046], [8.481, 4.939, 20.767], [8.108, 1.635, 20.937], [1.383, 6.757, 22.751], [5.262, 8.47, 17.72], [10.407, 3.254, 24.145], [6.907, 8.879, 13.27], [7.749, 8.506, 23.046], [1.064, 8.504, 24.568], [2.783, 5.086, 20.945], [6.37, 4.694, 17.013], [8.569, 10.373, 18.059], [3.389, 3.862, 18.665], [7.993, 9.225, 13.754], [0.583, 3.739, 16.848], [7.864, 0.619, 11.282], [8.714, 2.492, 15.865], [3.55, 7.265, 15.924], [8.815, 5.26, 16.849], [9.067, 9.04, 12.966], [1.296, 9.127, 18.127], [1.179, 3.11, 15.905], [9.902, 8.831, 16.407], [8.105, 7.106, 18.622], [3.366, 6.051, 16.16], [2.806, 6.824, 12.345], [5.527, 8.828, 15.227], [6.317, 3.881, 19.391], [5.465, 0.841, 12.387], [5.74, 5.504, 16.295]]}, "structure_after_r2SCAN": {"cell_angstrom": [10.5, 10.5, 30.0], "elements": "Si O Si O O O O O O Si O O Si O O O Si O O O Si O O O Si O O O O O Si O Si Si Si Si Si Si O O O O O Si Si O O O Si O O Si O Si Si O O Si O Si O O O O Si O O O O O Si O O Hf O O O O O O O O Hf Hf O Hf O O Hf O O O O O O O O O Hf Hf Hf Hf Hf Hf Hf O Hf O O O O O Hf Hf Hf Hf O O O Hf O O O Hf O O O Hf O O O O O Hf Hf O O O O Hf O Hf O O O O O C O O O O Sr O O C Sr O C O Sr Sr O C", "tags": "00101001100001000111111100000101000011100011011011010110011001000110111021122122111211212121211222121211122111121121221122221122221212211212122111111111111111111111", "positions_angstrom": [[4.132, 8.754, 6.13], [2.688, 8.373, 5.428], [0.052, 9.538, 12.508], [7.721, 10.191, 6.491], [9.185, 6.788, 14.722], [3.812, 10.216, 6.737], [1.936, 1.716, 6.248], [4.146, 3.096, 10.352], [3.945, 9.125, 12.453], [5.612, 3.394, 6.841], [0.353, 2.418, 8.338], [10.269, 0.332, 6.844], [8.254, 7.881, 8.665], [9.426, 2.654, 10.536], [8.756, 3.938, 8.1], [3.432, 5.638, 8.548], [9.342, 2.672, 8.931], [3.115, 0.698, 10.995], [6.033, 6.313, 15.185], [8.967, 4.404, 13.949], [3.931, 7.709, 11.626], [6.175, 5.198, 10.349], [8.908, 1.933, 13.014], [1.38, 6.322, 10.176], [0.407, 1.832, 6.799], [3.043, 1.366, 8.517], [9.001, 9.326, 8.648], [4.945, 4.82, 6.418], [0.233, 7.231, 5.749], [0.826, 8.415, 11.661], [9.237, 6.753, 6.188], [3.497, 7.857, 10.06], [8.638, 3.799, 6.473], [2.546, 6.866, 9.173], [3.883, 5.871, 6.993], [1.753, 7.31, 6.275], [1.211, 6.837, 11.718], [9.246, 2.861, 14.257], [6.63, 2.774, 10.917], [9.83, 2.774, 5.972], [2.514, 5.866, 6.098], [5.71, 3.415, 8.446], [8.05, 9.599, 14.645], [3.898, 0.268, 12.343], [7.04, 8.724, 6.272], [3.189, 9.78, 15.749], [0.736, 9.819, 13.933], [8.46, 1.379, 8.453], [5.646, 3.718, 10.027], [10.409, 0.371, 11.589], [4.424, 7.41, 7.018], [9.139, 5.946, 13.368], [5.634, 8.903, 5.467], [6.824, 6.472, 11.158], [9.154, 1.385, 11.521], [9.16, 6.843, 7.811], [8.917, 5.226, 5.76], [3.887, 1.54, 9.861], [7.736, 7.337, 10.102], [3.354, 1.25, 6.949], [6.888, 8.104, 7.793], [0.062, 6.029, 12.518], [7.098, 3.296, 6.176], [4.581, 2.198, 6.437], [8.854, 0.055, 7.603], [3.173, 0.95, 13.568], [5.386, 0.83, 9.74], [1.863, 7.658, 7.895], [7.852, 6.09, 12.356], [5.422, 7.105, 11.733], [6.353, 1.172, 11.019], [8.114, 7.74, 5.525], [8.894, 1.368, 24.113], [4.541, -0.066, 20.136], [0.778, 3.407, 19.387], [6.084, 1.366, 24.164], [8.894, 4.87, 24.111], [7.626, 8.23, 20.507], [1.154, 3.117, 22.352], [3.65, 8.366, 24.114], [10.093, 0.924, 19.281], [4.651, 1.943, 19.891], [1.913, 0.52, 15.026], [10.189, 10.115, 23.74], [3.244, 10.028, 18.704], [2.855, 2.935, 20.015], [3.645, 1.373, 24.109], [6.321, 10.057, 19.305], [7.522, 1.368, 22.64], [0.436, 2.751, 14.472], [3.686, 6.616, 22.155], [8.516, 3.057, 18.271], [8.9, 8.369, 24.114], [2.189, 2.548, 15.762], [-0.108, 5.909, 18.546], [3.642, 4.87, 24.115], [6.084, 4.866, 24.165], [3.679, 3.124, 22.154], [6.197, 7.859, 18.926], [4.939, 6.617, 23.74], [3.57, 6.717, 20.092], [2.273, 4.868, 22.638], [9.372, 3.01, 20.052], [9.115, 6.759, 19.856], [1.586, 4.907, 18.054], [6.405, 3.117, 22.351], [10.191, 6.617, 23.736], [4.198, 5.029, 15.701], [4.759, 8.347, 20.311], [2.08, 5.465, 16.0], [0.316, 0.652, 16.305], [8.931, 3.116, 22.157], [9.31, 1.394, 17.279], [1.181, 9.825, 19.546], [7.521, 4.868, 22.64], [8.356, 10.156, 19.797], [8.934, 10.116, 22.156], [0.835, 4.868, 24.162], [9.972, 8.729, 19.85], [3.085, 8.553, 17.308], [0.834, 1.366, 24.168], [6.091, 8.369, 24.166], [6.408, 10.116, 22.348], [4.934, 3.118, 23.738], [2.168, 1.086, 20.52], [2.702, 6.672, 18.249], [6.41, 6.618, 22.354], [4.942, 10.116, 23.738], [1.158, 10.118, 22.352], [3.684, 10.114, 22.157], [2.168, 8.334, 20.542], [8.934, 6.619, 22.154], [5.318, 6.052, 19.35], [2.277, 8.368, 22.64], [2.27, 1.368, 22.641], [8.29, 4.822, 20.382], [7.89, 1.509, 20.539], [1.16, 6.619, 22.346], [5.127, 8.326, 17.335], [10.185, 3.116, 23.74], [6.88, 8.849, 12.919], [7.526, 8.368, 22.641], [0.841, 8.366, 24.163], [2.549, 4.954, 20.535], [6.172, 4.565, 16.56], [8.39, 10.245, 17.702], [3.231, 3.756, 18.293], [7.949, 9.149, 13.461], [0.426, 3.698, 16.523], [7.83, 0.538, 11.096], [8.572, 2.412, 15.621], [3.416, 7.159, 15.512], [8.63, 5.131, 16.581], [9.058, 8.912, 12.73], [1.156, 8.972, 17.742], [1.051, 3.038, 15.621], [9.749, 8.692, 16.178], [7.938, 6.966, 18.245], [3.211, 5.94, 15.721], [2.752, 6.789, 12.327], [5.446, 8.728, 14.884], [6.05, 3.715, 18.915], [5.454, 0.776, 12.312], [5.562, 5.368, 15.813]]}, "run_times": ["melt and quench of 2 cells with the learned potential PET-MAD, 64 runs (164 atoms): 3,120 to 6,365 s each on 4 vCPUs (AMD EPYC, Intel Xeon).", "r²SCAN relaxation, 126 runs (164 atoms): 110 to 1,113 s each on 16 vCPUs (AMD EPYC, Intel Xeon).", "HSE06 single point, 4 runs (164 atoms): 417 to 576 s each on 16 vCPUs (AMD EPYC)."]}